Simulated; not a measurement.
{"formula": "Ba2Pd", "space_group": "P6_3mc", "property": "plasma frequency and Fermi velocity", "method": {"name": "r²SCAN+rVV10", "program": "The DFT code and BoltzTraP2 26.3.1", "known_error": "In our tests on 28 metals, its plasma frequencies missed the measured ones by 13% in the median and were mostly too high, most of all in the magnets Fe and FeSn, at 1.7 and 2.6 times the measured."}, "notes": ["BoltzTraP2 interpolated the bands from 425 irreducible k-points. The sums over the Fermi surface are at 300 K, without spin–orbit coupling. The plasma frequency is Drude's, unscreened. All electrons are taken to have one mean free path λ, which isn't calculated. Correlations that make electrons heavier are left out."], "values": {"plasma_frequency_eV": 2.12, "rms_fermi_velocity_1e5_m_per_s": 4.26, "resistivity_times_mean_free_path_1e-16_ohm_m2": 47.3, "lowest_plasma_frequency_eV": 2.06, "highest_plasma_frequency_eV": 2.25, "resistivity_times_mean_free_path_along_best_axis_1e-16_ohm_m2": 40.9, "resistivity_times_mean_free_path_along_worst_axis_1e-16_ohm_m2": 51.3}, "structure": {"cell": {"a": 4.567, "c": 14.919}, "sites": [["Ba", "2a", 0, 0, 0], ["Ba", "2b", "1/3", "2/3", 0.2302], ["Pd", "2b", "1/3", "2/3", 0.6149]], "relaxed_in": "r²SCAN+rVV10", "starting_structure": "a calculated one from the Open Quantum Materials Database"}, "ground_state": {"method": "r²SCAN+rVV10", "program": "dft", "energy_above_hull_meV_per_atom": 0, "magnetic_order": "none"}, "notes_on_the_results": {"notes": ["The plasma frequency is 2.06 eV in the ab plane and 2.25 along c, with a root mean square of 2.12. On their own k-mesh, these sums have 0.43 states per eV and atom at the Fermi level.", "The resistivity times λ is 51.3 × 10⁻¹⁶ Ω m² in the ab plane and 40.9 along c, with a harmonic mean of 47.3."]}, "run_times": {"this_property": ["r²SCAN+rVV10 single point with band energies (6 atoms, 243 k-points, bands at 42 k-points): 11 s on 4 vCPUs (AMD EPYC).", "r²SCAN+rVV10 single point with band energies, 6 runs (6 atoms, 243 k-points): from 13 s to 45 s (both of those: bands at 320 k-points) on 16 vCPUs (Intel Xeon), summing to 2.3 min.", "BoltzTraP2, band interpolation and Boltzmann transport, 4 runs (6 atoms): from 2 s (4 bands, 42 irreducible k-points) to 4 s (5 bands, 425 irreducible k-points) on 4 vCPUs (AMD EPYC), summing to 12 s.", "Together these used 38 vCPU-minutes."]}}